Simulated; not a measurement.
{"formula": "Rb3BiNp2Te6", "space_group": "C2/m", "property": "Mössbauer parameters", "of": {"nucleus": "237Np"}, "method": {"name": "r²SCAN+rVV10", "program": "dft", "known_error": "In our tests its isomer shifts missed 6 measured ones by 6 mm/s on average, of a range of 92."}, "notes": ["The parameters are for atoms at rest. They are calculated with harder PAW data than usual. Velocities are for the γ ray of 59.54 keV. The coupling is eQVzz, for the ground level's tabulated quadrupole moment Q of +3886 mb (Stone, IAEA, INDC(NDS)-0833, 2021).", "The isomer shift is against NpAl₂, from the density at the nucleus by a straight line that is fitted to the measured shifts of 6 sites. So few sites, of which only one is in a metal, make the known error itself unsure. The one of Np(VI) was missed by 16 mm/s when it was left out of the fit. We haven't compared this nucleus's calculated couplings with measured ones.", "Spin–orbit coupling is left out, which can move the gradients at and beside Bi, Np and Te. In our tests it moved some heavy elements' by next to nothing, and Bi's in Bi₂Se₃ by over half.", "The gradients are those of the magnetic state, whose order, uneven filling of the orbitals or slight distortion can give a site a gradient or an asymmetry that the structure's symmetry forbids.", "The remaining notes are on the crystal's structure and ground state.", "A partly filled 5f shell has several states in r²SCAN, and a calculation can end in one that is up to 0.1 eV per atom above the lowest, with another gap and another ranking of the magnetic orders.", "The ground state's moments on neptunium are the spins alone, without the orbital moments that spin–orbit coupling brings. The real moments on neptunium, and their order, may be quite different, or they may vanish.", "The ground state's band edges weren't searched for again with spin–orbit coupling, so its gap with that may be too wide. The ground state's two gaps alone don't show whether spin–orbit coupling has inverted the bands.", "With moments on an open 5f shell, the gap in r²SCAN+rVV10 was typically one to two thirds of HSE06's in our tests, both without spin–orbit coupling, which may narrow them.", "With spin–orbit coupling a gap in r²SCAN+rVV10 is usually too narrow, unless the bands are inverted, so it needn't be nearer the real one than the gap without.", "r²SCAN+rVV10 can choose the wrong magnetic order, or give one to a crystal that really has none."], "caution": "The crystal's structure or ground state is in some doubt; see the notes after the results.", "structure": {"cell": {"a": 7.967, "b": 13.865, "c": 8.836, "beta": 107.67}, "sites": [["Rb", "2a", 0, 0, 0], ["Rb", "4g", 0, 0.3332, 0], ["Bi", "2d", 0, 0.5, 0.5], ["Np", "4h", 0, 0.1662, 0.5], ["Te", "4i", 0.2364, 0, 0.706], ["Te", "8j", 0.2344, 0.3341, 0.7057]], "relaxed_in": "r²SCAN+rVV10", "starting_structure": "a calculated one from the Alexandria database"}, "values": {"sites": {"Np": {"isomer_shift_mm_per_s": 25, "quadrupole_coupling_mm_per_s": null}}}, "ground_state": {"method": "r²SCAN+rVV10", "program": "dft", "energy_above_hull_meV_per_atom": 6, "magnetic_order": "antiferromagnetic"}, "notes_on_the_results": {"notes": ["At Np the calculation gives a quadrupole coupling eQVzz of +11.36 mm/s, from Vzz = +5.80 at 62° to its shortest bond (to Te) and η = 0.83, with Vzz in 10²¹ V/m².", "No quadrupole coupling is given as a value, since the f shell may be partly filled, and this calculation can't be relied on for which of its orbitals are filled.", "No hyperfine field is given, since at Np it usually comes mostly from the 5f electrons' orbital moment, which needs spin–orbit coupling.", "The remaining notes are on the crystal's structure and ground state.", "In its magnetic order, a distortion strains the crystal by up to 0.5% and shifts atoms by up to 0.01 Å, which is averaged out in the structure that is given."]}, "run_times": {"this_property": ["r²SCAN+rVV10 single point with electric field gradients (24 atoms, 64 k-points, spin-polarised, 800 eV cutoff): 12 min on 32 vCPUs (Intel Xeon)."]}}